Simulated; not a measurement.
{"formula": "SrGaO(BO3)", "space_group": "Pbam", "property": "Pockels effect", "method": {"name": "the symmetry of the structure as r²SCAN relaxed it, within 0.03 Å", "program": "dft", "known_error": "It is exact for that structure, but the relaxation can lose a weak distortion, and can't find one that the starting structure's symmetry forbids."}, "notes": ["The remaining notes are on the crystal's structure and ground state.", "The gap in r²SCAN is typically 20 to 30% too narrow, by our tests."], "caution": "The crystal's structure or ground state is in some doubt; see the notes after the results.", "values": {"largest_r_pm_per_V": 0.0, "largest_n3r_pm_per_V": 0.0, "largest_n3r_over_the_permittivity_along_the_field_pm_per_V": 0.0}, "structure": {"cell": {"a": 9.036, "b": 15.44, "c": 5.912}, "sites": [["Sr", "4g", 0.0726, 0.121, 0], ["Sr", "4h", 0.2138, 0.9796, 0.5], ["Ga", "8i", 0.0379, 0.6536, 0.2493], ["B", "4g", 0.2063, 0.425, 0], ["B", "4h", 0.0178, 0.1873, 0.5], ["O", "4g", 0.1547, 0.6454, 0], ["O", "4g", 0.1614, 0.9674, 0], ["O", "4h", 0.0294, 0.0993, 0.5], ["O", "4h", 0.1229, 0.6078, 0.5], ["O", "8i", 0.0105, 0.2309, 0.2956], ["O", "8i", 0.1406, 0.4034, 0.2037]], "relaxed_in": "r²SCAN", "starting_structure": "a calculated one from the Materials Project"}, "ground_state": {"method": "r²SCAN", "program": "dft", "energy_above_hull_meV_per_atom": 5, "magnetic_order": "none"}, "notes_on_the_results": {"notes": ["It is zero, since the crystal has an inversion centre.", "The remaining notes are on the crystal's structure and ground state.", "The crystal's relaxation began in space group P2_12_12 with 56 atoms in the primitive cell, and ended within 0.03 Å of the higher symmetry of space group Pbam.", "The crystal lies 5 meV per atom above another structure of this formula, a measured one (COD 1511162) in space group Pccn."]}}